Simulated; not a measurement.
{"what": "Modifying a surface, as before an etch: O replaced by 2 Cl, on bare bixbyite Y₂O₃(111)", "coverage": "9 exchanges in the cell, which is 4.6 per nm², or 9 for each (1×1) cell of the unreconstructed face", "series": "The coverage changes, through 1, 3, 6, 9 and 12 in the cell.", "method": "Plane-wave PAW DFT in our DFT code, with a smooth cutoff centred on 570 eV, a Γ-centred 2×2 mesh, a dipole correction, and Gaussian smearing of 0.02 eV, extrapolated to zero. Slabs and gases were relaxed in r²SCAN+rVV10. RPBE, rev-vdW-DF2 and HSE06 are single points on the r²SCAN+rVV10 structures and lattice, and of those only rev-vdW-DF2 has dispersion. The cell keeps the untreated lattice, so a modified layer can be strained. Energies have no zero-point, thermal or spin–orbit terms, and none is a barrier. Each slab's energy had a search for lower electronic states, spin-polarised ones included (a lighter one in HSE06). Each gas is the lowest of a few shapes, in each functional's own lowest spin, which needn't be the measured ground state.", "starting_surface": "Y₄₈O₇₂, over 194.0 Å². The slab was cut from the bulk crystal, with 3 trilayers, of which the lowest is held. Its back is bare and relaxed.", "search": "Basin hopping with short anneals, on the learned potentials PET-MAD-XS and PET-MAD-S (1.6), which have no spin, tried 20,030 structures, with the added atoms on the surface, in its bonds and beneath it. From the lowest, 200 more were tried on another learned potential. The lowest structures at a neighbouring coverage (after a further search) and with other added elements were also tried here, first on a learned potential. The surface's own atoms could move, but none was added or lost beyond the exchange, which fixes only the net composition. A structure didn't count if a molecule had come off, if two like added atoms had bonded, if one lay among the held atoms, or if it stood over 6 Å above the starting top. DFT calculated 20 of them and relaxed 6, with PET-MAD-S choosing the optimiser's steps. The lowest in this cell needn't be the real surface's form, nor one that it can reach.", "known_errors": "This surface's values haven't been checked against measurements. On elemental metals, r²SCAN+rVV10 overbound 14 measured adatoms by a mean 12% of their bonds (0.41 eV), and RPBE erred by 5%. Against nine measured enthalpies of reactions among main-group gases, the bare electronic energies were off by a mean 2% (0.16 eV) in r²SCAN+rVV10, 8% in RPBE, 5% in rev-vdW-DF2 and 2% in HSE06. Against four of tungsten's fluorides, which also lack spin–orbit coupling, r²SCAN+rVV10 overbound by a mean 7% (0.9 eV). Removal energies haven't been checked against measurements, and aren't etch rates. They can jump by several eV between coverages, with how well the hole heals. Of about 1,600 whose remaining atoms another calculation also reached, a fifth were over 10% lower with the rest in its lowest known form. RPBE's removal energies can be far below the others'. In one test each on Si, TiN and HfO₂, relaxing the slabs in RPBE at its own volume raised them by 1, 5 and 19% (up to 0.65 eV), which closed under a fifth of that difference. A second search, twice as hard and from another seed, ended over 0.05 eV a cell above or below the first in 3 of 78 plain overlayers, and in 33 of 76 rebuilt layers. Those 33 differed by a median 3% of the mean reaction energy (0.04 eV), and four by over 10%. On the same structures and one k-point, VASP differed from our DFT code by a mean 0.7% in both 173 reaction energies (0.01 eV) and 100 removal energies (0.03 eV). Lower structures can still have been missed. A rebuilt layer's shift of levels depends on the structure that its search ended in, which all the methods share. In 76 such layers a second search moved it by a mean 22% (0.24 eV) in r²SCAN+rVV10, and by up to 2 eV, with a change of sign. It moved 78 plain overlayers' shifts by a mean 4%, and seven of those by 0.05 to 0.5 eV.", "lowest_structure_in_r²SCAN+rVV10": "Back bonds broken in the cell, besides those of the atoms that were exchanged: 6. Added atoms that lie beneath a neighbour: 2. Atoms other than H, N, O, S and halogens that lie over 1.2 Å from the starting places that they best match: 1 Y (up to 1.4 Å). New bonds among the surface's own atoms: 10 Y–O.", "reaction_energies_eV (negative is downhill)": [{"reaction": "O(surface) + 2 HCl(g) → 2 Cl(surface) + H₂O(g)", "mean_from_the_starting_surface": {"r²SCAN+rVV10": -2.77, "RPBE": -1.69, "rev-vdW-DF2": -2.43, "HSE06": -2.37}, "methods_on_its_sign": "they agree", "mean_from_6_to_9_in_the_cell": {"r²SCAN+rVV10": -1.72, "RPBE": -0.51, "rev-vdW-DF2": -1.43, "HSE06": -1.24}}, {"reaction": "O(surface) + Cl₂(g) → 2 Cl(surface) + 1/2 O₂(g)", "mean_from_the_starting_surface": {"r²SCAN+rVV10": -2.2, "RPBE": -1.14, "rev-vdW-DF2": -1.73, "HSE06": -1.71}, "methods_on_its_sign": "they agree"}], "taking_off_an_atom": {"about": "The energy to take one atom of the surface into the gas, alone or with ligands from within 5 Å. PET-MAD-S ranked up to 12 unlike atoms that have enough within that reach, mostly with only their own and the nearest others, and DFT relaxed what the easiest of those left behind. That had no further search, so each value is an upper bound on its reaction's energy in this cell. A lone atom was taken from a modified site. Bonds and moves are net changes, since a like atom can drop into the hole. Only these products were tried.", "from_this_surface": [{"leaves_as": "YCl₃(g)", "its_unpaired_electrons_in_r²SCAN+rVV10": 0, "energy_eV": {"r²SCAN+rVV10": 4.46, "RPBE": 1.58, "rev-vdW-DF2": 3.99, "HSE06": 3.03}, "methods_on_the_sign": "they agree", "bonds_cut": {"Y–O": 1, "Y–Cl": 8}, "net_bonds_gained_by_the_rest": {"Y–O": 1}, "its_ligands": "It had 3 of its 3 ligands already.", "atoms_tried": 12, "largest_move_of_the_rest_Å": 0.46}]}, "the_modified_layer": {"about": "All in r²SCAN+rVV10, as means over each group. For the surface's own atoms, two numbers are the values before and after the modification. Bonds are judged by distance. A back bond joins two of the starting surface's atoms, other than H and terminal groups, and counts as broken once it's 25% longer or another atom has gone into it. ICOHP (more negative for a stronger covalent bond, and not a bond energy) and the bond order ICOBI come from our DFT code's own, still provisional projection, and compare only between bonds of the same elements. Bader's charges are left out where their basins are in doubt. Löwdin's depend on the projection, and show only trends.", "added_atoms": [{"atoms": "16 Cl, bonded to 3 Y", "height_over_those_Å": 1.75, "Bader_charge_e": -0.76, "Löwdin_charge_e": -0.3, "Cl–Y": {"length_Å": 2.8, "range_Å": [2.54, 3.07], "ICOHP_eV": -2.44, "ICOBI": 0.35}}, {"atoms": "2 Cl, bonded to 4 Y, with at least one of those over 0.6 Å above it", "height_over_those_Å": -0.11, "Bader_charge_e": -0.78, "Löwdin_charge_e": -0.18, "Cl–Y": {"length_Å": 2.719, "range_Å": [2.64, 2.82], "ICOHP_eV": -2.42, "ICOBI": 0.31}}], "lowest_and_highest_added_atom_over_the_starting_top_Å": [-1.71, 1.17], "mean_distance_to_the_nearest_like_added_atom_Å": {"Cl": 3.44}, "the_surface's_atoms": [{"atoms": "2 Y, bonded to 1 Cl of the added atoms", "rise_Å": -0.21, "Bader_charge_e": [2.2, 2.19], "change_of_Löwdin_charge_e": -0.06, "back_bonds_an_atom": {"before": 6.0, "kept": 5.5, "lost_in_the_exchange": 0.5}, "kept_back_bonds": {"to": "O", "length_Å": [2.288, 2.265], "ICOHP_eV": [-3.53, -3.65], "ICOBI": [0.457, 0.47]}}, {"atoms": "11 Y, bonded to 3 Cl of the added atoms", "rise_Å": 0.04, "Bader_charge_e": [2.19, 2.18], "change_of_Löwdin_charge_e": -0.13, "back_bonds_an_atom": {"before": 5.2, "kept": 3.6, "broken": 0.4, "lost_in_the_exchange": 1.2, "new": {"O": 0.2}}, "kept_back_bonds": {"to": "O", "length_Å": [2.266, 2.24], "ICOHP_eV": [-3.71, -3.81], "ICOBI": [0.506, 0.514]}}, {"atoms": "4 Y, bonded to 4 Cl of the added atoms", "rise_Å": -0.15, "Bader_charge_e": [2.2, 2.16], "change_of_Löwdin_charge_e": -0.18, "back_bonds_an_atom": {"before": 5.5, "kept": 2.5, "broken": 0.2, "lost_in_the_exchange": 2.8, "new": {"O": 0.5}}, "kept_back_bonds": {"to": "O", "length_Å": [2.306, 2.2], "ICOHP_eV": [-3.39, -4.16], "ICOBI": [0.454, 0.575]}}, {"atoms": "1 Y, bonded to 5 Cl of the added atoms", "rise_Å": 1.14, "Bader_charge_e": [2.18, 2.15], "change_of_Löwdin_charge_e": -0.19, "back_bonds_an_atom": {"before": 5.0, "kept": 1.0, "broken": 1.0, "lost_in_the_exchange": 3.0}, "kept_back_bonds": {"to": "O", "length_Å": [2.259, 2.137], "ICOHP_eV": [-3.75, -4.92], "ICOBI": [0.484, 0.752]}}], "broken_back_bonds_in_the_cell": 6}, "levels_eV": {"about": "The edges are the highest filled and lowest empty levels on the mesh, from the vacuum over the top face. The whole slab's are often states of its untreated back, so the upper half's take only levels with a third or more of their weight above about the starting slab's middle, and can jump by 1 eV or more as a level crosses that share. They are a thin slab's, which may be surface states, and aren't the bulk's ionisation energy or electron affinity.", "edges": {"r²SCAN+rVV10": {"before": {"whole_slab": [-5.7, -2.19], "upper_half": [-5.7, -2.19]}, "after": {"whole_slab": [-6.99, -3.44], "upper_half": [-7.57, -3.14]}}, "HSE06": {"before": {"whole_slab": [-6.37, -1.99], "upper_half": [-6.37, -1.99]}, "after": {"whole_slab": [-7.66, -3.23], "upper_half": [-8.29, -2.77]}}}, "rise_of_the_vacuum_level_over_the_held_atoms'_potential": {"r²SCAN+rVV10": 1.29, "RPBE": 1.32, "rev-vdW-DF2": 1.18, "HSE06": 1.29}}, "other_structures": {"others_that_r²SCAN+rVV10_relaxed_to_within_0.01_to_0.2_eV_a_cell": 1}, "structure": {"about": "Relaxed in r²SCAN+rVV10, in Cartesian Å, and without its 47 deepest atoms.", "cell": [[14.966, 0.0, 0.0], [-7.483, 12.961, 0.0], [0.0, 0.0, 28.0]], "added": ["Cl -3.35 8.45 11.20", "Cl -5.66 12.40 10.98", "Cl 7.52 8.71 10.98", "Cl 3.77 2.15 10.89", "Cl 1.87 5.47 10.88", "Cl 11.30 2.17 10.87", "Cl 1.87 11.84 10.87", "Cl 5.51 5.38 10.87", "Cl 7.54 2.09 10.83", "Cl -1.92 11.87 10.80", "Cl 9.44 5.52 10.78", "Cl 0.06 8.63 10.75", "Cl 3.75 8.72 10.75", "Cl -1.71 5.28 10.75", "Cl -0.12 2.16 10.75", "Cl 5.85 11.84 10.62", "Cl 9.57 8.06 8.48", "Cl 8.01 10.60 8.33"], "others": ["Y -5.14 10.00 10.28", "Y 1.91 3.29 9.31", "Y 11.22 0.02 9.29", "Y 7.39 6.41 9.16", "Y 5.60 3.23 9.08", "Y 9.36 3.21 9.08", "Y -3.54 6.27 9.05", "Y -1.79 9.76 9.01", "Y 7.46 0.02 9.01", "Y 3.76 6.49 9.00", "Y 1.90 9.70 8.97", "Y 0.02 6.46 8.96", "Y 5.50 9.66 8.91", "Y 3.77 0.07 8.90", "Y -1.85 3.23 8.84", "Y -0.01 0.25 8.80", "O -3.85 10.73 8.74", "O 7.47 4.31 8.64", "O 5.66 7.56 8.61", "O 5.59 1.12 8.57", "O 11.24 4.21 8.56", "O -1.89 7.60 8.54", "O 0.09 10.82 8.52", "O 1.87 7.49 8.50", "O 9.46 0.95 8.40", "O 3.61 4.32 8.40", "O 3.72 10.97 8.37", "O 0.20 4.25 8.35", "O 1.93 1.30 8.28", "O 12.93 1.08 8.27", "O 7.58 6.45 6.97", "O 9.29 3.27 6.91", "O 5.68 3.27 6.90", "O 11.29 6.26 6.79", "O 7.25 0.02 6.76", "O 3.91 6.68 6.75", "O -1.78 9.85 6.75", "O 7.46 12.94 6.72", "O 5.53 9.62 6.70", "O 1.91 9.54 6.70", "O -0.17 6.55 6.69", "O -3.57 12.85 6.69", "O -1.90 3.45 6.63", "Y -2.08 7.70 6.20", "Y 0.22 10.92 6.19", "Y 1.87 7.30 6.18", "Y 7.48 4.31 6.16", "Y 9.11 1.19 6.10", "Y 3.97 4.47 6.10", "Y -3.74 10.74 6.00", "Y 3.67 10.77 5.99", "Y 0.03 4.38 5.98", "Y 5.87 7.48 5.93", "Y 9.39 7.24 5.92", "Y 5.56 1.30 5.91", "Y 11.05 4.13 5.90", "Y 1.98 0.81 5.89", "Y 13.27 1.32 5.86", "Y 7.15 10.85 5.71", "O 0.37 2.25 5.41", "O -5.73 11.51 5.39", "O 5.32 12.15 5.38", "O 2.04 12.09 5.35", "O 2.00 5.15 5.34"]}, "run_times": ["r²SCAN+rVV10 relaxation of the starting surface in our DFT code, with other functionals' single points (120 atoms): 1,367 s on 16 vCPUs (Intel Xeon).", "r²SCAN+rVV10 relaxations of a gas in our DFT code, with other functionals' single points, 5 runs (2 to 4 atoms): 93 to 800 s each on 8 vCPUs (AMD EPYC).", "relaxations with the treatment undone, on the learned potential PET-MAD-S (1.6): 131 s on 16 vCPUs (AMD EPYC 9755).", "HSE06 single points in our DFT code, from r²SCAN+rVV10's states (120 atoms): 60 s on one H200.", "basin hopping on the learned potentials PET-MAD-XS and PET-MAD-S (1.6), 3 runs (129 atoms): 2,734 to 8,584 s each on 16 vCPUs (AMD EPYC, Intel Xeon).", "random changes to structures, with no calculation: 7 s on 4 vCPUs (AMD EPYC).", "relaxations with a learned potential, and not DFT, 2 runs (129 atoms): 1 to 18 s each on one shared H100.", "r²SCAN+rVV10 relaxations of a coverage's candidates in our DFT code, with other functionals' single points (129 atoms): 2,449 s on 16 vCPUs (AMD EPYC).", "r²SCAN+rVV10 relaxations of the surfaces that products leave behind, in our DFT code, with other functionals' single points (125 atoms): 1,701 s on 16 vCPUs (Intel Xeon).", "HSE06 single points in our DFT code, from r²SCAN+rVV10's states (129 atoms): 6,889 s on 32 vCPUs (AMD EPYC 9755)."]}